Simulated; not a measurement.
{"kind": "the pinning of a ferroelectric domain wall by a point defect", "material": "AlN", "phase": "wurtzite (P6₃mc), whose non-polar parent has flat hexagonal layers. That phase is assumed, and needn't be the stable one, nor switch in practice", "condition": "on its own relaxed lattice", "wall": "180° wall on (11-20), the armchair inversion boundary", "defect": "La in place of Al, neutral", "site": "at (0.333, 0.667, 0) of the non-polar parent's cell", "method": "Plane-wave PAW DFT at 0 K, with no applied field and no zero-point energy, in our DFT code, whose builds are named with the runs below. The main method is r²SCAN+rVV10, on whose forces the structures were relaxed. The periodic cell has 240 sites and two walls, and is 23 Å long. Its vectors are held at the clean cell's, midway through a step. The defect repeats every 9.9 Å along the wall, one to 107 Å², and every energy is for that area. One wall was put at 6 places, 1.6 Å apart. At each, the defect began on its own site, wherever the switching had carried that, and its diffusion wasn't searched. Deep in a domain the defect lies 7.0 Å or more from either wall. Each time DFT relaxed it, the learned potential PET-MAD then relaxed 11 shaken copies, and DFT tried the lowest other forms that it found, and those from the wall's other places, if any. A wall's stated distance leaves out any slide or lean of under a fifth of a step. At its lowest place, the host's moves and any empty site count from a clean cell whose wall lies only about there, which can shift them by 0.1 Å or more. A climbing elastic band joins each place to the next. It began on the clean wall's path, and on another too where PET-MAD found a lower one from other orders of the moving rows. The wall was held flat, so that all the rows of atoms in one plane reverse together, and PET-MAD proposed the band's steps. A wall that moves row by row meets lower barriers. The values in r²SCAN, PBEsol, LDA and HSE06 are single points on the main method's structures, stretched to each one's own lattice, which tend to agree better than separate relaxations would. Our DFT code's energies are on a shifted 2×2×1 k-mesh, at a cutoff of 540 eV (510 in HSE06). Its search for lower electronic states was on for each of those points, which were closed shells, without spin.", "numerical_checks": "For 55 cases in AlN, GaN and ZnO, a cell of 1.5 or 2 times the area, with longer columns, changed 54 bindings by 0.012 eV on average (7% of their mean size, and 0.15 eV at most, though some under 0.04 eV rose by half or more), and one by 0.22 eV, or 46% (GaN's N vacancy with a charge of +3, which took another form in the wider cell). But the barrier through the defect, less the clean wall's, fell in 46 of the 47 that have one, on average by about 100% of its mean size, and in nine enough to change its sign. For three defects in PbTiO₃, at 2.25 times the area, those two changes were 27% and 87%. For six at HfO₂'s Pbca wall, at twice the area, they were 7% and 104%, and for a charged vacancy the second changed sign. At another of HfO₂'s (010) walls three bindings fell by 8 to 38%, most for a charged vacancy that had held the wall partway through a step. So barriers, and such bindings, hold only for the cell that is named. Other walls of fluorites, and the niobates, hadn't been compared so. In 16 cases VASP's bindings on the same structures differed by 4% on average. Three times as many shaken copies changed none of 15 defects in AlN, HfO₂ and PbTiO₃ by over 1 meV, but shakes can miss a lower form altogether. Only fluorites can have had such starts, and the method says if they did. ", "series": ["The 180° wall on (11-20), the armchair inversion boundary, in AlN, on its own relaxed lattice, with a defect at (0.333, 0.667, 0) of the non-polar parent's cell, in a supercell of 240 sites, changing the defect"], "lab_check": "No measured barrier or binding energy was found, nor any directly measured wall energy, so those are unchecked. The main method met five of six marks on walls' structure and gap, which were set beforehand. At GaN's (10-10) wall one domain's Ga layers lie 7.5 pm along c from the other's N layers, against a measured 8 ± 1 (7% less), and the wall expands by 4.7 pm, against 0 ± 4, which is the miss (1.7% of the planes' spacing; Labat et al., doi:10.1021/acsnano.5b03857). That plane is lower than (11-20), as is seen. The gap there is unchanged within 0.4%, where luminescence suggests a fall of 0.55% (arXiv:1607.04036). That met its mark only barely, so small changes of a gap shouldn't be trusted. In GaN with 31% Sc, the steps between facing columns are 2% larger for the metals, and 15% smaller for N, than those imaged in a film that its authors modelled at that share (arXiv:2312.08645).", "doubts": ["Some of these results are doubtful; see the notes after them."], "frame": "The wall lies in the xy plane, with the domain A above it and B below, and a step moves it upwards, so that B grows. From the non-polar parent, A's cations are shifted against its anions towards +x, and B's towards −x, and at a 90° wall both towards +z as well. A row is a line of atoms along x.", "meanings": "The binding energy is how far the lowest of the wall's places lies below the defect deep in the domain that it prefers. It's about zero or negative for a defect that repels the wall. The highest climb is the largest rise from any place to a later one as the wall passes, where steps beyond those calculated are taken to have the clean barrier.", "binding_energy_eV": {"r²SCAN+rVV10": 0.052, "r²SCAN": 0.052, "PBEsol": 0.041, "LDA": 0.043, "HSE06": 0.048}, "energy_deep_in_B_less_that_deep_in_A_eV": {"r²SCAN+rVV10": 0.0, "r²SCAN": 0.0, "PBEsol": 0.0, "LDA": 0.0, "HSE06": 0.0}, "clean_wall's_barrier_eV": {"r²SCAN+rVV10": 2.042, "r²SCAN": 2.048, "PBEsol": 1.873, "LDA": 1.946, "HSE06": 2.017}, "barrier_of_the_step_through_the_defect_upwards_and_downwards_eV": {"r²SCAN+rVV10": [1.856, 1.856], "r²SCAN": [1.868, 1.868], "PBEsol": [1.691, 1.691], "LDA": [1.757, 1.757], "HSE06": [1.837, 1.837]}, "highest_climb_to_pass_the_defect_upwards_and_downwards_eV": {"r²SCAN+rVV10": [2.259, 2.259], "r²SCAN": [2.267, 2.267], "PBEsol": [2.043, 2.043], "LDA": [2.122, 2.121], "HSE06": [2.217, 2.216]}, "agreement": "The methods agree on the sign of the defect's binding energy to the wall, and span 21% of the largest value. The methods agree on the sign of the barrier of the step through the defect, as the mean of its two directions, less the clean wall's, and span 5% of the largest value. The methods agree on the sign of the highest climb to pass the defect, in the harder direction, less the clean wall's barrier, and span 22% of the largest value.", "as_the_wall_passes": {"states": ["defect deep in A", "wall 3.9 Å below the defect", "top of band 1", "wall 2.3 Å below the defect", "top of band 2", "wall 0.8 Å below the defect", "top of band 3", "wall 0.8 Å above the defect", "top of band 4", "wall 2.3 Å above the defect", "top of band 5", "wall 3.9 Å above the defect", "defect deep in B"], "energies_eV": {"r²SCAN+rVV10": [0.0, -0.052, 2.041, 0.081, 2.207, 0.147, 2.003, 0.147, 2.207, 0.081, 2.041, -0.052, 0.0], "r²SCAN": [0.0, -0.053, 2.042, 0.079, 2.215, 0.155, 2.023, 0.155, 2.214, 0.079, 2.042, -0.052, 0.0], "PBEsol": [0.0, -0.042, 1.882, 0.07, 2.001, 0.081, 1.773, 0.082, 2.002, 0.069, 1.882, -0.041, 0.0], "LDA": [0.0, -0.043, 1.954, 0.074, 2.078, 0.091, 1.849, 0.092, 2.078, 0.073, 1.954, -0.043, 0.0], "HSE06": [0.0, -0.048, 2.013, 0.072, 2.168, 0.12, 1.957, 0.12, 2.168, 0.072, 2.013, -0.048, 0.0]}}, "in_r²SCAN+rVV10": {"clean_wall_energy_mJ_per_m2": 299, "single_domain": {"lattice_Å": {"a": 3.104, "c": 4.973}, "change_of_polarisation_as_the_wall_passes_by_Berry_phases_µC_per_cm2": 269.7}, "deep_in_A": {"La in place of Al": {"distances_to_the_nearest_counter_ions_Å": [2.27, 2.27, 2.27, 2.33, 3.01], "Bader_charge": 1.8}, "furthest_move_of_a_host_atom": "N, by 0.44 Å"}, "deep_in_B": {"La in place of Al": {"distances_to_the_nearest_counter_ions_Å": [2.27, 2.27, 2.27, 2.33, 3.01], "Bader_charge": 1.8}, "furthest_move_of_a_host_atom": "N, by 0.44 Å"}, "at_the_lowest_of_the_wall's_places": {"La in place of Al": {"distances_to_the_nearest_counter_ions_Å": [2.27, 2.27, 2.28, 2.33, 3.0], "Bader_charge": 1.8}, "furthest_move_of_a_host_atom": "N, by 0.43 Å"}}, "from_the_last_filled_level_to_the_first_empty_one_on_the_k-mesh_deep_in_A_deep_in_B_and_at_the_lowest_place_eV": {"r²SCAN+rVV10": [4.93, 4.93, 4.94], "HSE06": [5.83, 5.83, 5.83], "with_the_walls_and_no_defect": {"r²SCAN+rVV10": 5.43, "HSE06": 6.19}}, "structure_in_r²SCAN+rVV10": {"about": "The atoms within 3.9 Å of the defect at the lowest of the wall's places, in Å from it.", "atoms": ["La 0.000 0.000 0.000", "N -0.727 -1.045 1.878", "N -0.725 2.153 0.015", "N -0.743 -1.057 -1.876", "N 2.328 0.014 0.012", "N -3.003 0.013 0.011", "Al -2.569 -0.920 -1.627", "Al -0.015 -2.728 -1.634", "Al -0.040 0.011 -3.180", "Al -2.566 -0.917 1.644", "Al -2.566 1.891 0.016", "Al 2.613 -0.901 -1.588", "Al -0.018 -2.730 1.651", "Al 2.613 -0.898 1.607", "Al 2.613 1.851 0.016", "Al -0.014 2.799 -1.562", "Al -0.016 2.797 1.588", "Al -0.015 -0.011 3.222", "N -0.579 -3.524 0.011", "N -0.570 1.800 -3.066", "N 1.889 -2.653 -1.549", "N 1.894 0.007 -3.070", "N 1.895 -2.655 1.577", "N 1.889 2.703 -1.522", "N -0.577 1.805 3.116", "N 1.897 0.005 3.116", "N 1.896 2.702 1.554"]}, "notes_on_the_results": {"doubts": ["The lowest place is at an end of the range, so a deeper one may lie beyond it."]}, "run_times": ["r²SCAN+rVV10 relaxation of the unit cell in our DFT code, with starts or steps proposed by the learned potential PET-MAD, and its Berry phases (4 atoms): 26 s on 8 vCPUs (AMD EPYC).", "r²SCAN+rVV10 relaxations and elastic bands of a clean wall in our DFT code, with starts or steps proposed by the learned potential PET-MAD (60 atoms): 322 s on 8 vCPUs (AMD EPYC).", "r²SCAN+rVV10 single points in our DFT code, with a search for lower electronic states (60 atoms): 61 s on 8 vCPUs (AMD EPYC).", "r²SCAN+rVV10 relaxations and elastic bands of the clean wall in the defect's cell, in our DFT code, with starts or steps proposed by the learned potential PET-MAD (240 atoms): 3,493 s on 16 vCPUs (AMD EPYC).", "r²SCAN+rVV10 relaxations of the defect with the wall at one place, in our DFT code, with starts or steps proposed by the learned potential PET-MAD, 8 runs (240 atoms): 158 to 512 s each on 16 vCPUs (AMD EPYC, AMD EPYC 9755, Intel Xeon, Intel Xeon 6975P-C).", "r²SCAN+rVV10 relaxations in our DFT code, where the defect's forms at the wall's places differed, from each other's (240 atoms): 731 s on 16 vCPUs (AMD EPYC).", "r²SCAN+rVV10 elastic bands of one step of the wall, in our DFT code, with starts or steps proposed by the learned potential PET-MAD, 5 runs (240 atoms): 1,132 to 2,800 s each on 16 vCPUs (AMD EPYC, AMD EPYC 9R45, Intel Xeon, Intel Xeon Platinum 8488C).", "r²SCAN+rVV10 single points in our DFT code, with a search for lower electronic states, 2 runs (240 atoms): 378 to 798 s each on 16 vCPUs (AMD EPYC, Intel Xeon).", "r²SCAN relaxation of the unit cell in our DFT code, with starts or steps proposed by the learned potential PET-MAD, and its Berry phases (4 atoms): 22 s on 8 vCPUs (AMD EPYC).", "r²SCAN single points in our DFT code, with a search for lower electronic states, 2 runs (240 atoms): 403 to 807 s each on 16 vCPUs (AMD EPYC, Intel Xeon).", "PBEsol relaxation of the unit cell in our DFT code, with starts or steps proposed by the learned potential PET-MAD, and its Berry phases (4 atoms): 20 s on 8 vCPUs (AMD EPYC).", "PBEsol single points in our DFT code, with a search for lower electronic states, 2 runs (240 atoms): 165 to 723 s each on 16 vCPUs (AMD EPYC, Intel Xeon).", "LDA relaxation of the unit cell in our DFT code, with starts or steps proposed by the learned potential PET-MAD, and its Berry phases (4 atoms): 17 s on 8 vCPUs (AMD EPYC).", "LDA single points in our DFT code, with a search for lower electronic states, 2 runs (240 atoms): 189 to 389 s each on 16 vCPUs (AMD EPYC, Intel Xeon).", "HSE06 relaxation of the unit cell in our DFT code, with starts or steps proposed by the learned potential PET-MAD (4 atoms): 19 s on 8 vCPUs (AMD EPYC).", "HSE06 single points in our DFT code, with a search for lower electronic states (240 atoms): 85 s on one H200.", "HSE06 single points in our DFT code, with a search for lower electronic states (240 atoms): 20,373 s on 16 vCPUs (Intel Xeon)."]}